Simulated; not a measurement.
{"formula": "C2H5Cl5GaP5", "space_group": "P2_1/c", "property": "orbital make-up of the electronic states", "method": {"name": "r²SCAN+rVV10, with Löwdin's projections of the states", "program": "our DFT code", "known_error": "In our tests on 61 crystals, our DFT code and VASP agreed within 0.05 eV on a centre and 1 point on a share nine times in ten, but another choice of orbitals often changes a share by 10 to 60% of itself, and typically moves a centre by 0.1 eV, or by 0.3 for an early metal's d and 0.7 for a metal's p."}, "notes": ["Our DFT code projects the states on free atoms' orbitals, made orthogonal by Löwdin's method, and our own script averages over energy, so counts and shares are approximate.", "A shell's centre is the mean energy of the middle 80% of its filled states, over all its element's atoms, and its marks are the means around their 10% and 90% points. Its count includes its share of the bonds, so a formally empty shell has one too.", "Energies are from the valence-band top, and states are counted down to −12 eV, or −17 for Ga 4s, Ga 4p, C 2p, P 3p and Cl 3p. A shell may have gaps between its marks, so its centre is a mean and needn't be a level. Weight in a distant band can pull a mark far out, and the centre too.", "The shares of the highest filled and the lowest empty state are means over any states that are degenerate with them. Those within 0.3 eV can differ, since a flatter band nearby can outweigh that state.", "The rest of the states lies in shells that aren't named, such as most elements' outer s, or in no orbital, as between the atoms.", "The remaining notes are on the crystal's structure and ground state.", "In a crystal of molecules, the gap in r²SCAN+rVV10 was typically 35 to 45% narrower than by G₀W₀ in our tests."], "values": {"filled_shells": {"Ga 4s": {"electrons_per_atom": 0.9, "centre_eV": -8.2, "lower_mark_eV": -14.9, "upper_mark_eV": -5.4}, "Ga 4p": {"electrons_per_atom": 1.5, "centre_eV": null, "lower_mark_eV": null, "upper_mark_eV": -2.5}, "C 2p": {"electrons_per_atom": 3.4, "centre_eV": null, "lower_mark_eV": null, "upper_mark_eV": -2.3}, "P 3p": {"electrons_per_atom": 3.0, "centre_eV": null, "lower_mark_eV": null, "upper_mark_eV": -0.3}, "H 1s": {"electrons_per_atom": 0.7, "centre_eV": -4.76, "lower_mark_eV": -10.2, "upper_mark_eV": -2.5}, "Cl 3p": {"electrons_per_atom": 5.4, "centre_eV": -1.98, "lower_mark_eV": -4.5, "upper_mark_eV": -0.9}}, "shares_within_0.3_eV_of_the_valence_band_top_percent": {"P 3p": 72, "Cl 3p": 13, "C 2p": 2, "H 1s": 1, "the rest": 13}, "shares_within_0.3_eV_of_the_conduction_band_bottom_percent": {"P 3p": 71, "Cl 3p": 5, "C 2p": 1, "Ga 4p": 1, "the rest": 22}, "shares_of_the_highest_filled_state_percent": {"P 3p": 70, "Cl 3p": 14, "C 2p": 3, "the rest": 13}, "shares_of_the_lowest_empty_state_percent": {"P 3p": 69, "Cl 3p": 5, "C 2p": 1, "Ga 4p": 1, "Ga 4s": 1, "the rest": 24}}, "structure": {"cell": {"a": 12.552, "b": 8.907, "c": 14.224, "beta": 121.39}, "sites": [["Ga", "4e", 0.2117, 0.1796, 0.1665], ["C", "4e", 0.0677, 0.6373, 0.2738], ["C", "4e", 0.1539, 0.5974, 0.3951], ["P", "4e", 0.2494, 0.5407, 0.961], ["P", "4e", 0.2699, 0.5963, 0.1237], ["P", "4e", 0.2869, 0.721, 0.4635], ["P", "4e", 0.403, 0.7206, 0.6411], ["P", "4e", 0.4364, 0.538, 0.1193], ["H", "4e", 0.0116, 0.0607, 0.2617], ["H", "4e", 0.0312, 0.7514, 0.263], ["H", "4e", 0.1067, 0.6076, 0.4415], ["H", "4e", 0.1144, 0.6256, 0.2275], ["H", "4e", 0.1911, 0.0165, 0.9062], ["Cl", "4e", 0.0539, 0.1855, 0.5479], ["Cl", "4e", 0.1558, 0.55, 0.6727], ["Cl", "4e", 0.2974, 0.2169, 0.8285], ["Cl", "4e", 0.3463, 0.1692, 0.1109], ["Cl", "4e", 0.3912, 0.6742, 0.396]], "relaxed_in": "r²SCAN+rVV10", "starting_structure": "a measured one from the Crystallography Open Database"}, "ground_state": {"method": "r²SCAN+rVV10", "program": "our DFT code", "energy_above_hull_meV_per_atom": 23, "magnetic_order": "none"}, "notes_on_the_results": {"notes": ["Part of Ga 4p lies far down, among the s bands, which pull its lower mark down to −14.9 eV, and can pull its centre too, which comes out at −7.30 eV, so neither is given as a value.", "Part of C 2p lies far down, among the s bands, which pull its lower mark down to −8.0 eV, and can pull its centre too, which comes out at −4.31 eV, so neither is given as a value.", "Part of P 3p lies far down, among the s bands, which pull its lower mark down to −10.7 eV, and can pull its centre too, which comes out at −3.15 eV, so neither is given as a value."]}, "run_times": {"this_property": ["Our DFT code, r²SCAN+rVV10 single point with density of states (72 atoms, 3×3×3 k-mesh, 175-point k-mesh for the density of states): 8.0 min on 16 vCPUs (Intel Xeon)."]}}